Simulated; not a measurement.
{"formula": "CrN", "space_group": "P6_3/mmc", "property": "relaxed structure and formation energy", "method": {"name": "r²SCAN", "program": "dft", "known_error": "On compounds other than oxides and halides in our tests, it missed measured formation enthalpies by 0.06 eV per atom and volumes by 1.6% on average. Its competing phases and elements may have used any of our builds. Put on one zero, their energies agreed within 0.13 meV per atom in nine of ten, but about one magnetic run in fifty ended in another state."}, "notes": ["A learned potential took the relaxation's first steps, and DFT finished it. No distortion of lower symmetry was looked for, except any that an order of spins or orbitals brings, so the crystal may be unstable against one.", "The hull is built from a list of measured and predicted phases of these elements, in the same method. Most of those were relaxed by a learned potential and then loosely by DFT, which in a few left the potential's cell as it was.", "In our tests the cohesive energies of 22 transition metals missed by 0.4 eV per atom on average, and a compound carries its elements' errors in proportion.", "The formation energy is relative to antiferromagnetic bcc Cr and N₂ molecules.", "Its gap is called direct or indirect in the zone of the magnetic cell, which is 4 times as large as the crystal's primitive cell and folds its bands.", "r²SCAN can choose the wrong magnetic order, or give one to a crystal that really has none."], "caution": "Some of these results are doubtful; see the notes after them.", "structure": {"cell": {"a": 2.863, "c": 4.983}, "sites": [["Cr", "2a", 0, 0, 0], ["N", "2c", "1/3", "2/3", 0.25]], "relaxed_in": "r²SCAN", "before_relaxation": {"source": "a calculated one from the Open Quantum Materials Database", "space_group": "P6_3/mmc", "cell": {"a": 2.691, "c": 5.129}, "sites": [["Cr", "2a", 0, 0, 0], ["N", "2c", "1/3", "2/3", 0.25]]}}, "values": {"formation_energy_eV_per_atom": -0.841, "energy_above_hull_meV_per_atom": 22, "cohesive_energy_eV_per_atom": 4.98, "band_gap_eV": 1.25, "gap_is_direct": false, "least_direct_gap_eV": 1.32, "density_g_per_cm3": 6.2, "volume_Å3_per_atom": 8.84, "magnetic_order": "antiferromagnetic", "kind_of_order_is_decided_in_this_method": true, "net_moment_μB_per_formula_unit": 0.0, "dimensions_of_bonding": 3, "is_polar": false, "nearest_neighbours_Å": {"Cr–N": 2.07}, "neighbours": {"Cr": "6 N at 2.07 Å and 8 Cr (2 at 2.49 and 6 at 2.86 Å) [CrN₆ octahedron]", "N": "6 Cr at 2.07 Å"}, "lowest_mixture_of_other_formulas": [{"formula": "Cr3N4", "space_group": "Fd-3m", "share_of_atoms": 0.583, "formation_energy_eV_per_atom": -0.506, "structure_is_from": "the Materials Project"}, {"formula": "Cr3N2", "space_group": "I4/mmm", "share_of_atoms": 0.417, "formation_energy_eV_per_atom": -0.607, "structure_is_from": "the Materials Project"}], "energy_above_that_mixture_meV_per_atom": -293}, "measured": ["Measured on CrN (rock-salt, Fm-3m): cohesive energy 5.15 eV per atom.", "Measured on CrN (NaCl type, Fm-3m): cohesive energy 5.14 eV per atom.", "Measured on CrN (cubic, Fm-3m): density 6.14 g/cm³ (theoretical density).", "Measured on CrN (cubic, Fm-3m): density 6.14 g/cm³ (theoretical).", "Measured on CrN (Fm-3m): formation enthalpy -29.8 kcal/mol, or -0.646 eV/atom (298 K).", "Measured on CrN (Fm-3m): formation enthalpy -121 kJ/mol (298 K).", "Measured on CrN (γ, Fm-3m): formation enthalpy -29 kcal/mol.", "Measured on CrN (Fm-3m): volume 8.92 Å³/atom (diffraction)."], "notes_on_the_results": {"notes": ["Through its 6 N, Cr shares faces with 2 Cr, edges with 6 Cr, and corners with 12 Cr (Cr–N–Cr 133°).", "The crystal lies 22 meV per atom above another structure of this formula, a measured one (COD 9016422) in space group Fm-3m. That structure has a formation energy of −0.862 eV per atom and 8.9 Å³ per atom, and is listed with 2 atoms in its primitive cell. On its own mesh of k-points, that structure's gap is 0.3 eV in r²SCAN (a full calculation may find another magnetic order, and a gap that differs by about 1 eV).", "The relaxed crystal is itself among the listed phases, one built by analogy with a form of MoN.", "A non-collinear magnetic order, of which none was calculated, is likely to be lower.", "In its magnetic order, a distortion strains the crystal by up to 0.7% and shifts atoms by up to 0.06 Å, which is averaged out in the structure that is given.", "Without a U, the gap in r²SCAN of a compound with moments on an open d shell can be several times too narrow."]}, "run_times": {"relaxation_and_ground_state": ["The learned potential PET-OMat, first guess at the structure, which DFT may not use (4 atoms): 8 s on 4 vCPUs (AMD EPYC).", "r²SCAN single point, 23 runs: from 3 s (4 atoms, 1,800 k-points, light settings) to 13 s (8 atoms, 784 k-points, spin-polarised, light settings) on 4 vCPUs (AMD EPYC), summing to 2.9 min.", "r²SCAN single point, 8 runs (16 atoms): from 5 s (384 k-points, spin-polarised, light settings) to 11 s (512 k-points, spin-polarised, light settings) on 16 vCPUs (AMD EPYC), summing to 62 s.", "r²SCAN relaxation, 6 runs (spin-polarised): from 7 s (8 atoms, 300 k-points, 2 steps) to 14 s (8 atoms, 300 k-points, 9 steps) on 4 vCPUs (AMD EPYC), summing to 65 s.", "r²SCAN relaxation, 11 runs: from 5 s (4 atoms, 8,125 k-points, 5 steps) to 22 s (16 atoms, 300 k-points, spin-polarised, 10 steps) on 16 vCPUs (AMD EPYC), summing to 96 s.", "r²SCAN single point (4 atoms, 320 k-points, spin-polarised): 6 s on 4 vCPUs (Intel Xeon).", "r²SCAN relaxation (4 atoms, 1,352 k-points, spin-polarised, 6 steps): 13 s on 4 vCPUs (Intel Xeon).", "r²SCAN single point with band energies, 3 runs (16 atoms, 256 k-points, spin-polarised): from 8 s (bands at 28 k-points) to 10 s (bands at 96 k-points) on 16 vCPUs (AMD EPYC), summing to 27 s.", "Together these used 67 vCPU-minutes."]}}